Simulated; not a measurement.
{"formula": "PbSb2Te4", "space_group": "R-3m", "property": "surface energy and band edges", "of": {"face": "(0 0 0 1)", "termination": "Te, with Sb at 1.64 Å beneath it as cut"}, "method": {"name": "r²SCAN+rVV10 on a slab, with HSE06 for the band edges that are marked so", "program": "dft", "known_error": "In our tests on ten faces, ionisation energies were on average 0.4 eV off in HSE06 and 0.8 in r²SCAN, and up to 1.1 and 1.7 too low (MgO), and seven faces' affinities 0.3 and 0.4 eV off on average, and up to 0.9 and 1.2; the surface energy is untested."}, "notes": ["Layers, chains or molecules can stay where the learned potential left them, with forces under the limit, so the outer atoms' moves are unsure.", "The cut breaks no bond between nearest neighbours.", "The slab is bare and stoichiometric. A learned potential (PET-OMat) chose its cut and starting positions, from which r²SCAN+rVV10 relaxed it, with its middle held. A reconstruction may have been missed.", "The remaining notes are on the crystal's structure and ground state.", "Without spin–orbit coupling, the gap in r²SCAN+rVV10 of a compound of Pb, Bi or Po can be far wider than the real one, as it is in PbTe and Bi₂Te₃.", "With spin–orbit coupling a gap in r²SCAN+rVV10 is usually too narrow, so it needn't be nearer the real one than the gap without."], "caution": "Some of these results are doubtful; see the notes after them.", "structure": {"cell": {"a": 4.363, "c": 42.3}, "sites": [["Pb", "3a", 0, 0, 0], ["Sb", "6c", 0, 0, 0.4265], ["Te", "6c", 0, 0, 0.132], ["Te", "6c", 0, 0, 0.2862]], "relaxed_in": "r²SCAN+rVV10", "starting_structure": "a calculated one from the Materials Project", "slab": {"atoms": 14, "thickness_A": 28.2, "surface_cell": {"a": 4.36, "b": 4.36, "gamma": 120.0}}}, "values": {"surface_energy_J_per_m2": 0.16, "cleavage_energy_meV_per_A2": 20.1, "ionisation_energy_eV": 4.8, "electron_affinity_eV": 4.33, "ionisation_energy_hse06_eV": 4.89, "electron_affinity_hse06_eV": 4.27, "gap_at_face_eV": 0.48, "tensile_surface_stress_averaged_over_directions_N_per_m": 0.2, "outer_atoms_move_out_from_slab_middle_A": {"Te": -0.01}}, "ground_state": {"method": "r²SCAN+rVV10", "program": "dft", "energy_above_hull_meV_per_atom": 7, "magnetic_order": "none"}, "notes_on_the_results": {"notes": ["The values leave out spin–orbit coupling, which takes the crystal's gap from 0.48 to 0.00 eV, and can move both band edges. If it inverts the bands, the real face may have states that cross the gap."]}, "run_times": {"this_property": ["The learned potential PET-OMat, first guess at the structure, which DFT may not use (7 atoms): 8 s on 4 vCPUs (AMD EPYC).", "The learned potential PET-OMat, screening and relaxations of candidate slabs, 3 runs (at most 128 atoms): from 58 s (1 face) to 1.9 min (15 faces) on 16 vCPUs, summing to 3.9 min.", "r²SCAN+rVV10 relaxation in a fixed cell (7 atoms, 36 k-points, cell with vacuum, 4 steps): 9 s on 4 vCPUs (AMD EPYC 9R45).", "r²SCAN+rVV10 single point, 2 runs (7 atoms): 5 s (49 k-points, cell with vacuum) and 13 s (147 k-points) on 4 vCPUs (Intel Xeon 6975P-C).", "r²SCAN+rVV10 relaxation in a fixed cell, 7 runs (cell with vacuum): from 10 s (14 atoms, 36 k-points, 4 steps) to 6.6 min (84 atoms, 6 k-points, 7 steps) on 16 vCPUs, summing to 12 min.", "r²SCAN+rVV10 single point, 5 runs: from 9 s (7 atoms, 16 k-points, cell with vacuum) to 28 s (28 atoms, 4 k-points, cell with vacuum) on 4 vCPUs, summing to 93 s.", "r²SCAN+rVV10 single point, 9 runs: from 11 s (14 atoms, 80 k-points) to 83 s (84 atoms, 8 k-points, cell with vacuum) on 16 vCPUs, summing to 5.7 min.", "r²SCAN+rVV10 single point with band energies, 4 runs (cell with vacuum): from 10 s (14 atoms, 49 k-points, bands at 16 k-points) to 3.6 min (84 atoms, 8 k-points, bands at 14 k-points) on 16 vCPUs (AMD EPYC), summing to 6.2 min.", "r²SCAN+rVV10 single point with band energies (7 atoms, 100 k-points, bands at 1 k-point): 8 s on 4 vCPUs (Intel Xeon).", "HSE06 single point with band energies (7 atoms, 100 k-points, bands at 5 k-points): 23 s on 16 vCPUs (AMD EPYC).", "HSE06 single point, 4 runs (cell with vacuum): from 11 s (7 atoms, 16 k-points) to 4.0 min (56 atoms, 4 k-points) on 16 vCPUs (AMD EPYC), summing to 7.5 min.", "Together these used 9.7 vCPU-hours.", "These runs were for 4 cuts of its faces together."]}}